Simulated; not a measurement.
{"material": "amorphous SiO₂/largely crystalline HfO₂ with an oxide layer of 75% Sr and 25% Sc", "family": "dipole layers between amorphous silica and largely crystalline hafnia", "design": {"dopant": "Sc", "codopant": "Sr", "share": 75}, "added_cations_1e14_per_cm2": {"Sc": 1.81, "Sr": 5.44}, "method": "Learned potentials made this structure. NEP89 quenched the two films, and PET-MAD relaxed them, and then, with every mass set to 25 u, melted the middle of the stack at 5000 K, held it at 3200 K for 4.5 ps, cooled it to 1400 K in 9 ps and then to 100 K, and relaxed it. r²SCAN at 500 eV (PAW, Γ point, dipole correction) then relaxed it for up to 12 steps, towards 0.12 eV/Å. Atoms tagged 0 stayed where the potentials put them, and those tagged 2 moved as one body. The undoped stacks' and crystalline oxides' values were calculated beforehand in the DFT code, with the same PAW files. A threshold shift is the vacuum step of a blank, which is the same stack with a layer of HfO₂, less this stack's.", "check_against_measurements": "This method missed its check: for six elements, differences between mean shifts were 0.32 V off, where 0.25 was allowed and predicting no change gives 0.44. That supports a large change's direction, and not its size. The other quantities are unchecked. Measured with Sc alone, in other stacks: −0.05 V for a whole film of its oxide, with fixed charge taken out (Adachi et al., ECS Transactions 11(4), 157, 2007). Measured with Sr alone, in other stacks: the most negative of five caps of unknown dose (Kirsch et al., Applied Physics Letters, 2008), whose shifts were 0.25 to 0.6 V in size (Sivasubramani et al., VLSI Symposium 2007).", "limits": "There is no silicon channel, gate metal or fixed charge, and the layer was put at the interface by hand. The potentials have no explicit long-range electrostatics. PET-MAD's energies favour large dipoles more than r²SCAN's do, so it probably exaggerates differences between layers. The slab's free faces can set its gap. The melt's height is fixed by an assumed volume for each oxide, which the added thickness mostly repeats.", "note": "This is one small glass. Its step scatters from glass to glass by 0.6 to 1.2 V, depending on the layer, so only the mean of many is a prediction. A state's shares are as the DFT code divides it among the atoms, and another division would give other shares.", "zero_of_the_shifts": "The blank only adds HfO₂ to HfO₂, which should shift nothing, yet its vacuum step lies 0.26 ± 0.05 V from that of the stack with no layer, for an unknown cause. So the zero of these shifts is unsure by about that much, and those from the blank were mostly more negative than the measured ones.", "threshold_shift_of_all_cells_V": {"mean": -0.955, "standard_error": 0.077, "cells": 127, "mean_from_the_stack_with_no_layer": -0.691}, "r2SCAN": {"vacuum_step_hafnia_less_silica_eV": -1.098, "slab_gap_eV": 4.093, "highest_filled_state_shares": {"O": 0.94, "Si": 0.01, "Hf": 0.03, "Sr": 0.02, "Sc": 0.0}, "lowest_empty_state_shares": {"O": 0.38, "Si": 0.0, "Hf": 0.62, "Sr": 0.0, "Sc": 0.0}, "threshold_shift_V": 0.071, "largest_force_left_eV_per_angstrom": 0.104, "dopants": {"Sc": {"effective_coordination_number": 5.38, "oxygen_bond_angstrom": 2.106, "share_of_its_oxygens_on_Si": 0.8, "share_of_its_oxygens_on_Hf": 0.1}, "Sr": {"effective_coordination_number": 5.27, "oxygen_bond_angstrom": 2.511, "share_of_its_oxygens_on_Si": 0.38, "share_of_its_oxygens_on_Hf": 0.62}}, "Si_O_Si_bridges": 44, "oxygens_on_one_Si": 8, "O_O_bonds": 0}, "structure_from_the_learned_potentials": {"cell_angstrom": [10.5, 10.5, 28.0], "elements": "O Si O Si O O O O O O Si O Si O O O O Si O Si O O O Si O O Si O O O O Si Si Si O O Si O Si O O O O O O O Si Si Si O Si O Si Si O Si O O O O Si O Si Si O O O O O O Si O O Hf O O O O O O O Hf O O Hf O O Hf Hf Hf Hf O O O O O Hf O O O O O Hf O Hf Hf Hf O Hf O Hf Hf O O O Hf O Hf Hf O O O O Hf O O O O O O Hf O O Hf O O Hf O O Hf Hf O O O O Sr O Sr Sr O O O Sc O Sr O Sc Sr O O Sr", "tags": "10001100010110110101101110011001111100011100111000100111100001000000010011211212221112221112221121211221212112211211211221221222211222112112221111111111111111111", "positions_angstrom": [[1.279, 3.816, 9.046], [8.499, 0.38, 6.23], [6.005, 5.307, 7.822], [9.253, 5.872, 6.764], [6.357, 2.012, 12.302], [7.227, 3.786, 9.457], [2.183, 1.842, 8.01], [8.112, 10.235, 7.673], [0.698, 2.908, 6.09], [6.331, 9.054, 9.391], [9.8, 2.844, 6.937], [0.533, 6.169, 9.911], [1.002, 2.224, 9.025], [5.594, 0.103, 7.203], [4.458, 4.31, 12.577], [8.696, 1.405, 11.157], [1.512, 9.627, 7.679], [6.107, 8.784, 11.03], [10.091, 1.973, 8.273], [9.639, 6.961, 9.567], [4.554, 4.198, 9.837], [7.318, 10.379, 5.218], [6.637, 1.05, 9.575], [3.759, 4.806, 11.208], [6.788, 10.098, 11.773], [7.854, 5.862, 5.932], [1.434, 7.113, 5.915], [10.451, 10.249, 12.187], [2.841, 8.402, 9.589], [1.994, 0.681, 5.65], [9.397, 4.352, 7.303], [0.113, 8.638, 11.774], [10.226, 1.293, 11.641], [0.812, 4.639, 10.334], [9.824, 3.963, 10.653], [4.497, 8.848, 11.473], [5.011, 2.874, 6.015], [5.503, 6.865, 5.714], [4.252, 7.87, 5.722], [7.551, 4.479, 11.95], [9.808, 7.742, 12.842], [0.868, 1.545, 10.494], [9.069, 6.907, 8.028], [4.816, 9.271, 5.006], [9.924, 8.403, 10.268], [2.105, 4.434, 11.33], [9.917, 3.492, 14.025], [2.5, 8.381, 8.071], [2.096, 2.129, 6.406], [8.59, 2.023, 6.207], [3.167, 7.973, 11.1], [5.71, 4.23, 5.433], [5.738, 3.947, 8.698], [8.248, 4.469, 10.517], [3.661, 6.43, 11.121], [7.074, 1.108, 11.175], [8.491, 6.103, 10.356], [1.685, 7.072, 7.535], [0.053, 6.23, 5.797], [9.991, 10.393, 5.923], [1.025, 9.971, 6.149], [8.454, 2.935, 14.492], [6.66, 10.376, 8.385], [6.28, 5.552, 6.221], [3.852, 8.416, 7.189], [5.303, 1.534, 5.133], [3.381, 3.003, 5.98], [5.571, 2.79, 7.559], [1.128, 8.597, 5.32], [0.015, 2.25, 12.958], [5.718, 0.02, 5.58], [2.946, 6.941, 5.229], [5.052, 3.618, 15.312], [8.03, 9.656, 17.352], [6.315, 9.227, 21.174], [2.828, 5.214, 17.206], [6.674, 8.266, 17.975], [6.312, 3.98, 21.175], [1.07, 0.058, 19.306], [8.065, 3.654, 22.986], [8.065, 8.905, 22.987], [4.563, 5.094, 21.469], [10.323, 5.636, 16.992], [9.5, 8.257, 17.84], [9.958, 1.5, 18.856], [9.814, 9.228, 21.17], [1.071, 1.212, 22.934], [8.063, 10.343, 21.46], [1.048, 3.931, 17.41], [2.817, 1.392, 18.713], [4.603, 3.919, 17.35], [9.817, 1.253, 20.979], [4.565, 1.212, 22.933], [2.811, 3.981, 21.176], [9.95, 0.251, 17.286], [9.64, 3.07, 17.734], [4.565, 10.342, 21.461], [4.545, 0.062, 19.339], [1.062, 3.652, 22.994], [2.852, 10.422, 17.289], [2.84, 7.504, 14.245], [6.314, 6.504, 20.984], [2.813, 7.758, 22.565], [4.863, 8.819, 15.748], [2.813, 2.505, 22.561], [2.911, 9.183, 15.201], [9.814, 2.507, 22.562], [5.79, 5.65, 17.088], [0.995, 9.201, 17.716], [1.059, 8.905, 22.988], [1.064, 5.092, 21.468], [9.956, 6.505, 18.782], [6.521, 3.082, 17.795], [2.816, 1.258, 20.973], [8.074, 5.694, 19.178], [2.821, 6.557, 18.765], [4.56, 3.652, 22.989], [6.168, 6.5, 18.846], [4.67, 9.193, 17.742], [9.817, 3.977, 21.175], [8.057, 1.215, 22.931], [2.772, 2.702, 16.975], [1.07, 6.464, 22.937], [1.063, 10.344, 21.46], [4.494, 7.736, 19.117], [2.818, 6.508, 20.981], [2.812, 9.232, 21.179], [9.813, 6.504, 20.984], [8.066, 6.464, 22.939], [1.073, 5.203, 19.259], [6.159, 1.491, 18.858], [6.312, 1.254, 20.975], [4.565, 8.901, 22.987], [6.315, 7.756, 22.566], [6.137, 0.237, 17.298], [2.791, 8.012, 17.245], [9.814, 7.76, 22.563], [4.534, 5.219, 19.312], [1.119, 7.726, 19.104], [6.312, 2.506, 22.559], [8.066, 5.094, 21.466], [4.564, 6.461, 22.943], [4.407, 2.568, 18.952], [1.213, 2.576, 18.996], [9.866, 5.003, 13.475], [0.64, 6.692, 14.744], [3.415, 0.312, 14.233], [7.991, 4.438, 16.485], [4.846, 6.387, 14.906], [6.758, 7.54, 11.791], [1.731, 8.315, 11.821], [7.026, 5.61, 14.193], [8.12, 6.347, 12.724], [8.065, 0.472, 19.182], [5.944, 0.028, 14.29], [0.896, 9.111, 15.654], [6.371, 3.768, 13.46], [2.953, 2.648, 14.39], [7.996, 9.805, 15.437], [0.584, 3.405, 15.225], [9.959, 0.402, 14.822]]}, "structure_after_r2SCAN": {"cell_angstrom": [10.5, 10.5, 28.0], "elements": "O Si O Si O O O O O O Si O Si O O O O Si O Si O O O Si O O Si O O O O Si Si Si O O Si O Si O O O O O O O Si Si Si O Si O Si Si O Si O O O O Si O Si Si O O O O O O Si O O Hf O O O O O O O Hf O O Hf O O Hf Hf Hf Hf O O O O O Hf O O O O O Hf O Hf Hf Hf O Hf O Hf Hf O O O Hf O Hf Hf O O O O Hf O O O O O O Hf O O Hf O O Hf O O Hf Hf O O O O Sr O Sr Sr O O O Sc O Sr O Sc Sr O O Sr", "tags": "10001100010110110101101110011001111100011100111000100111100001000000010011211212221112221112221121211221212112211211211221221222211222112112221111111111111111111", "positions_angstrom": [[1.289, 3.851, 8.997], [8.499, 0.38, 6.23], [6.005, 5.307, 7.822], [9.253, 5.872, 6.764], [6.303, 2.013, 12.178], [7.24, 3.761, 9.384], [2.183, 1.842, 8.01], [8.112, 10.235, 7.673], [0.698, 2.908, 6.09], [6.32, 9.054, 9.367], [9.8, 2.844, 6.937], [0.529, 6.196, 9.911], [1.008, 2.256, 8.991], [5.594, 0.103, 7.203], [4.442, 4.402, 12.5], [8.664, 1.442, 11.038], [1.512, 9.627, 7.679], [6.085, 8.79, 11.001], [10.091, 1.973, 8.273], [9.633, 6.971, 9.545], [4.539, 4.212, 9.801], [7.318, 10.379, 5.218], [6.595, 1.069, 9.521], [3.736, 4.856, 11.132], [6.806, 10.1, 11.711], [7.854, 5.862, 5.932], [1.434, 7.113, 5.915], [10.371, 10.274, 12.05], [2.884, 8.449, 9.569], [1.994, 0.681, 5.65], [9.397, 4.352, 7.303], [0.051, 8.676, 11.659], [10.198, 1.305, 11.488], [0.802, 4.656, 10.293], [9.82, 3.949, 10.54], [4.484, 8.879, 11.466], [5.011, 2.874, 6.015], [5.503, 6.865, 5.714], [4.252, 7.87, 5.722], [7.524, 4.466, 11.832], [9.77, 7.753, 12.707], [0.9, 1.536, 10.425], [9.069, 6.907, 8.028], [4.816, 9.271, 5.006], [9.871, 8.444, 10.162], [2.093, 4.434, 11.294], [9.886, 3.518, 13.769], [2.5, 8.381, 8.071], [2.096, 2.129, 6.406], [8.59, 2.023, 6.207], [3.14, 8.019, 11.099], [5.71, 4.23, 5.433], [5.738, 3.947, 8.698], [8.251, 4.46, 10.432], [3.603, 6.465, 11.019], [7.056, 1.104, 11.094], [8.488, 6.098, 10.31], [1.685, 7.072, 7.535], [0.053, 6.23, 5.797], [9.991, 10.393, 5.923], [1.025, 9.971, 6.149], [8.439, 2.948, 14.238], [6.66, 10.376, 8.385], [6.28, 5.552, 6.221], [3.852, 8.416, 7.189], [5.303, 1.534, 5.133], [3.381, 3.003, 5.98], [5.571, 2.79, 7.559], [1.128, 8.597, 5.32], [0.016, 2.28, 12.764], [5.718, 0.02, 5.58], [2.946, 6.941, 5.229], [5.085, 3.402, 15.001], [7.952, 9.619, 16.95], [6.231, 9.192, 20.711], [2.746, 5.187, 16.747], [6.573, 8.24, 17.514], [6.229, 3.945, 20.713], [1.007, 0.023, 18.853], [7.982, 3.619, 22.524], [7.981, 8.87, 22.524], [4.479, 5.059, 21.006], [10.257, 5.623, 16.591], [9.423, 8.224, 17.387], [9.89, 1.467, 18.424], [9.73, 9.193, 20.708], [0.988, 1.176, 22.471], [7.98, 10.308, 20.998], [0.988, 3.904, 17.019], [2.743, 1.357, 18.267], [4.53, 3.88, 16.953], [9.733, 1.218, 20.517], [4.482, 1.176, 22.47], [2.727, 3.946, 20.713], [9.887, 0.211, 16.87], [9.57, 3.043, 17.336], [4.482, 10.306, 20.999], [4.463, 0.029, 18.882], [0.978, 3.616, 22.531], [2.772, 10.384, 16.83], [2.871, 7.532, 13.76], [6.23, 6.469, 20.522], [2.73, 7.722, 22.103], [4.781, 8.875, 15.305], [2.73, 2.47, 22.098], [2.844, 9.222, 14.729], [9.731, 2.472, 22.099], [5.67, 5.635, 16.65], [0.93, 9.171, 17.266], [0.976, 8.87, 22.525], [0.98, 5.057, 21.006], [9.878, 6.501, 18.347], [6.469, 3.096, 17.46], [2.733, 1.223, 20.511], [7.988, 5.686, 18.703], [2.742, 6.531, 18.308], [4.476, 3.617, 22.527], [6.075, 6.484, 18.392], [4.576, 9.168, 17.301], [9.733, 3.942, 20.712], [7.973, 1.18, 22.468], [2.711, 2.666, 16.567], [0.986, 6.429, 22.475], [0.979, 10.309, 20.998], [4.404, 7.71, 18.672], [2.735, 6.472, 20.519], [2.729, 9.197, 20.716], [9.73, 6.468, 20.521], [7.982, 6.428, 22.477], [1.002, 5.185, 18.823], [6.086, 1.464, 18.421], [6.228, 1.219, 20.512], [4.482, 8.866, 22.524], [6.231, 7.72, 22.103], [6.047, 0.237, 16.842], [2.719, 7.965, 16.776], [9.731, 7.725, 22.1], [4.445, 5.19, 18.861], [1.051, 7.707, 18.652], [6.228, 2.471, 22.096], [7.982, 5.058, 21.004], [4.48, 6.426, 22.481], [4.332, 2.529, 18.53], [1.142, 2.537, 18.577], [9.857, 5.014, 13.183], [0.728, 6.626, 14.448], [3.292, 0.388, 13.832], [7.944, 4.474, 16.204], [4.906, 6.522, 14.447], [6.694, 7.516, 11.739], [1.659, 8.416, 11.689], [7.068, 5.575, 14.057], [8.125, 6.339, 12.601], [7.984, 0.423, 18.736], [5.849, 0.289, 14.177], [0.844, 9.087, 15.205], [6.368, 3.741, 13.328], [2.88, 2.705, 13.978], [7.916, 9.813, 15.055], [0.571, 3.466, 14.93], [9.878, 0.41, 14.498]]}, "run_times": ["melt and quench of 2 cells with the learned potential PET-MAD, 64 runs (161 atoms): 1,983 to 5,101 s each on 4 vCPUs (AMD EPYC, Intel Xeon).", "r²SCAN relaxation, 127 runs (161 atoms): 94 to 748 s each on 16 vCPUs (AMD EPYC, Intel Xeon).", "HSE06 single point, 4 runs (161 atoms): 388 to 964 s each on 16 vCPUs (AMD EPYC, Intel Xeon)."]}